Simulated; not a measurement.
{"formula": "Ti3VZn2", "space_group": "P4/mmm", "property": "plasma frequency and Fermi velocity", "method": {"name": "r²SCAN", "program": "The DFT code and BoltzTraP2 26.3.1", "known_error": "In our tests on 28 metals, its plasma frequencies missed the measured ones by 13% in the median and were mostly too high, most of all in the magnets Fe and FeSn, at 1.7 and 2.6 times the measured."}, "notes": ["BoltzTraP2 interpolated the bands from 664 irreducible k-points. The sums over the Fermi surface are at 300 K, without spin–orbit coupling, averaged over magnetic domains. The plasma frequency is Drude's, unscreened. All electrons are taken to have one mean free path λ, which isn't calculated. Correlations that make electrons heavier are left out.", "These are the figures of the magnetic order that is given, and can change much with that order.", "The remaining notes are on the crystal's structure and ground state.", "r²SCAN can give a metal moments that are too large, or that the real one lacks, and can choose the wrong order."], "caution": "The crystal's structure or ground state is in some doubt; see the notes after the results.", "structure": {"cell": {"a": 3.149, "c": 9.435}, "sites": [["Ti", "1a", 0, 0, 0], ["Ti", "2g", 0, 0, 0.3329], ["V", "1d", 0.5, 0.5, 0.5], ["Zn", "2h", 0.5, 0.5, 0.1688]], "relaxed_in": "r²SCAN", "starting_structure": "a calculated one from the Alexandria database"}, "values": {"plasma_frequency_eV": 1.78, "rms_fermi_velocity_1e5_m_per_s": 1.92, "resistivity_times_mean_free_path_1e-16_ohm_m2": 32.0, "lowest_plasma_frequency_eV": 1.28, "highest_plasma_frequency_eV": 1.98, "resistivity_times_mean_free_path_along_best_axis_1e-16_ohm_m2": 26.1, "resistivity_times_mean_free_path_along_worst_axis_1e-16_ohm_m2": 59.2}, "ground_state": {"method": "r²SCAN", "program": "dft", "energy_above_hull_meV_per_atom": 3, "magnetic_order": "antiferromagnetic"}, "notes_on_the_results": {"notes": ["The plasma frequency is 1.98 eV in the ab plane and 1.28 along c, with a root mean square of 1.78. On their own k-mesh, these sums have 0.51 states per eV and atom at the Fermi level.", "The resistivity times λ is 26.1 × 10⁻¹⁶ Ω m² in the ab plane and 59.2 along c, with a harmonic mean of 32.0.", "The remaining notes are on the crystal's structure and ground state.", "In its magnetic order, a distortion strains the crystal by up to 1.7%, which is averaged out in the structure that is given."]}, "run_times": {"this_property": ["r²SCAN single point with band energies, 8 runs (24 atoms, 256 k-points, spin-polarised): from 57 s (bands at 48 k-points) to 3.2 min (bands at 320 k-points) on 16 vCPUs (AMD EPYC), summing to 17 min.", "BoltzTraP2, band interpolation and Boltzmann transport, 4 runs (24 atoms, 32 bands): from 5 s (48 irreducible k-points) to 11 s (664 irreducible k-points) on 4 vCPUs (AMD EPYC), summing to 27 s.", "Together these used 4.7 vCPU-hours."]}}